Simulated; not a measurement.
{"formula": "RbLiFeBr4", "space_group": "I-4", "property": "electric field gradients and quadrupole couplings", "method": {"name": "r²SCAN+U+rVV10 (U = 2.5 eV on Fe)", "program": "dft", "known_error": "In our tests on 74 crystals, none a known magnet or with a U, 83 quadrupole couplings lay typically 10% from the measured ones, but small ones can be far off, and in four salts with nearly degenerate d orbitals Fe's Mössbauer splittings were mostly 1.6 to 3 times too large."}, "notes": ["The gradients are for atoms at rest. Vzz is the tensor's principal value of largest size. A coupling is the size of eQVzz/h, for the isotope's tabulated quadrupole moment Q (Stone, IAEA, INDC(NDS)-0833, 2021).", "The gradients are those of the magnetic state, whose order, uneven filling of the orbitals or slight distortion can give a site a gradient or an asymmetry that the structure's symmetry forbids. Where it makes a site's atoms differ, the largest is given. An NQR line leaves out the hyperfine field of that order, which would split it.", "The remaining notes are on the crystal's structure and ground state.", "In our tests on five chlorides and bromides, the gap in r²SCAN with a U was up to 1.5 eV too narrow.", "r²SCAN+U+rVV10 can choose the wrong magnetic order, or give one to a crystal that really has none."], "caution": "The crystal's structure or ground state is in some doubt; see the notes after the results.", "structure": {"cell": {"a": 7.389, "c": 8.766}, "sites": [["Rb", "2a", 0, 0, 0], ["Li", "2b", 0, 0, 0.5], ["Fe", "2c", 0, 0.5, 0.25], ["Br", "8g", 0.1682, 0.2398, 0.3586]], "relaxed_in": "r²SCAN+U+rVV10 (U = 2.5 eV on Fe)", "starting_structure": "a calculated one from the Alexandria database"}, "values": {"sites": {"Rb": {"Vzz_1e21_V_per_m2": 1.76, "asymmetry": 0.0, "isotope": "87Rb", "quadrupole_coupling_size_MHz": 5.68, "highest_NQR_line_MHz": 2.84}, "Li": {"Vzz_1e21_V_per_m2": 0.047, "asymmetry": 0.0, "isotope": "7Li", "quadrupole_coupling_size_MHz": 0.045, "highest_NQR_line_MHz": 0.023}, "Fe": {"Vzz_1e21_V_per_m2": 26.9, "asymmetry": 0.0}, "Br": {"Vzz_1e21_V_per_m2": 15.6, "asymmetry": 0.09, "Vzz_axis": "towards a neighbouring Fe", "isotope": "79Br", "quadrupole_coupling_size_MHz": 117, "highest_NQR_line_MHz": 58.3}}}, "ground_state": {"method": "r²SCAN+U+rVV10", "program": "dft", "energy_above_hull_meV_per_atom": 96, "magnetic_order": "ferromagnetic", "kind_of_order_is_decided_in_this_method": false}, "notes_on_the_results": {"notes": ["Among the atoms of Br, Vzz lies along 4 different directions.", "By Löwdin's projections, Br's p orbital along the axis of Vzz holds 1.81 electrons, and the two across it 1.94 each on average. These counts move charge from anions to cations, so they compare only between sites with like neighbours, and to about 0.03 electron. In our tests an imbalance of under 0.2 electron followed the gradient poorly.", "The remaining notes are on the crystal's structure and ground state.", "The magnetic order is undecided, since the lowest states are too close to rank with confidence.", "The gap depends on the order: in r²SCAN+U+rVV10 and on the same k-points, another state, with opposed spins and no net moment, has a gap that is 0.08 eV wider.", "The electrons with a U may settle in several states, and this is the lowest that a search found in this cell."]}, "run_times": {"this_property": ["r²SCAN+U+rVV10 single point with electric field gradients (7 atoms, 192 k-points, spin-polarised): 53 s on 4 vCPUs (Intel Xeon).", "r²SCAN+U+rVV10 single point (7 atoms, 192 k-points, spin-polarised): 58 s on 4 vCPUs (Intel Xeon).", "Together these used 7.4 vCPU-minutes."]}}